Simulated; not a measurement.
{"material": "Fm-3m Cu(100) on I4/mcm Mo₂B(001)", "family": "joints between two conductors", "design": {"substrate": "Mo2B", "film": "Cu", "fit": 1}, "method": "One abrupt interface between two stoichiometric slabs in vacuum, at 0 K, with the film strained to the substrate. Indices are on the axes of each space group's standard setting. Each crystal was relaxed beforehand in r²SCAN+rVV10 in VASP. The learned potential PET-MAD ranked its faces and endings, and with D3 chose the arrangement, and but for magnetic metals and some other magnets set the film's thinning and inner displacements and each slab's far face, which DFT holds as they are. r²SCAN+rVV10 in our DFT code (PAW, 480 eV, dipole correction) relaxed up to 6 Å on each side of the interface, and the same atoms of each slab alone, for up to three pairs of endings. The values are those of the pair with the highest work of separation less the cost of its two cuts, which is the potential's less what the bare slabs gain in DFT.", "check_against_measurements": {"summary": "The works were compared with published values for 30 pairs. The 6 pairs of solid elements, whose values rest on estimated surface energies, were 0.27 J/m² off (root mean square), but the 24 of a metal on a carbide, nitride or boride, mostly measured as liquid drops and then raised by 28% (the median by which the solid metals' calculated surface energies exceed their liquids' measured surface tensions), were 1.3 J/m² too high on average, and their differences hardly beat predicting none (1.15 against 1.26 J/m²). The work functions of 41 faces, nearly all of elements, were 0.31 eV off, and 0.11 eV too low on average. Works between other compounds, and the distance, are unchecked. About a fifth of the library was added after this comparison: most of its magnets, ordered alloys and semimetals, every crystal of over 24 atoms, and those with Pr, Nd or a noble gas.", "properties": {"work of separation": {"bar": "missed, with an error in a change of 1.18 J/m², against a bar of 0.45 and 1.44 for predicting no change", "least_change_taken_as_resolved": "1.45 J/m²"}, "contact potential": {"bar": "missed, with an error in a change of 0.41 eV, against a bar of 0.30 and 0.82 for predicting no change", "least_change_taken_as_resolved": "0.45 eV"}}}, "warnings": ["Nothing tests how far the two crystals would react in time, or whether this interface could be grown. Other faces, endings or oxygen contents can give very different values."], "substrate": {"formula": "Mo2B", "space_group": "I4/mcm", "lattice_lengths_A": [5.533, 5.533, 4.753], "face": "(001)", "cells_in_the_ending": 1, "outer_planes_before_relaxing": "B, Mo₄ at 1.2 Å, B₂ at 2.4 Å (the cut goes through a plane of B₂, and leaves it partly filled, with B)", "on_the_relaxed_bare_face": "each element's outermost atom lies at a depth of 0.0 Å for B and 0.7 Å for Mo", "bare_work_function_eV": 5.02}, "film": {"formula": "Cu", "space_group": "Fm-3m", "lattice_lengths_A": [3.569, 3.569, 3.569], "face": "(100)", "cells_in_the_ending": 1, "outer_planes_before_relaxing": "Cu, Cu at 1.8 Å", "note": "The lattice lengths are the unstrained crystal's, and the bare levels the strained film's.", "bare_work_function_eV": 4.59}, "fit": "5 cells of Cu(100) on 1 of Mo₂B(001), with [031] along [010], in 30.6 Å² and 65 atoms; the film is strained by −1.9% and −1.9% in the plane and +2.5% along its normal", "values": {"work_of_separation_J_per_m2": 4.7, "shortest_distance_across_A": 2.2, "contact_potential_eV": -0.44}, "standard_errors": {}, "definitions": {"work_of_separation_J_per_m2": "The energy to part the interface into two relaxed slabs, with the film still strained.", "shortest_distance_across_A": "The shortest distance between an atom of the substrate and one of the film.", "contact_potential_eV": "The film's work function less the substrate's, on the bare faces that join."}, "search": ["the learned potential PET-MAD, with D3's dispersion, relaxed 32 placings of 3 pairs of endings, and has a work of separation of 5.01 J/m² for this one", "Mo₂B ends, before relaxing and in one cell of its face, in B, Mo₄ at 1.2 Å, B₂ at 2.4 Å (the cut goes through a plane of B₂, and leaves it partly filled, with B)"], "other_endings": ["in the same DFT with Mo₂B ending in Mo₄, B₂ at 1.2 Å, Mo₄ at 2.4 Å, which ranks 0.22 J/m² behind: contact potential −0.37 eV and work of separation 4.47 J/m², with a bare work function of 4.96 eV for Mo₂B and Cu–Mo nearest across (its joined cell's furthest atom, of B, moved 0.23 Å)", "in the same DFT with Mo₂B ending in B₂, Mo₄ at 1.2 Å, B₂ at 2.4 Å, which ranks 0.78 J/m² behind: contact potential −0.57 eV and work of separation 3.93 J/m², with a bare work function of 5.16 eV for Mo₂B and Cu–B nearest across (its joined cell's furthest atom, of B, moved 0.64 Å)"], "bonding": "shortest distance across 2.20 Å (Cu–B, the film's atom first); contacts within 1.17 times their covalent radii and 0.7 Å of both atoms' shortest: Cu–B 13.1 per nm² at 2.20 Å, Cu–Mo 39.2 per nm² at 2.64–2.80 Å", "structure": {"cell_A": [[5.533, 0.0, 0.0], [0.0, 5.533, 0.0], [0.0, 0.0, 38.4]], "symbols": "B Mo Mo Mo Mo B B Mo Mo Mo Mo B B Mo Mo Mo Mo B B Mo Mo Mo Mo B B Mo Mo Mo Mo B Cu Cu Cu Cu Cu Cu Cu Cu Cu Cu Cu Cu Cu Cu Cu Cu Cu Cu Cu Cu Cu Cu Cu Cu Cu Cu Cu Cu Cu Cu Cu Cu Cu Cu Cu", "substrate_atoms": 30, "positions_from_the_learned_potential_A": [[2.77, 2.76, 7.68], [1.79, 0.94, 8.39], [3.74, 4.59, 8.39], [4.59, 1.79, 8.39], [0.94, 3.74, 8.39], [5.53, 5.53, 9.58], [2.77, 2.77, 9.46], [4.57, 3.7, 10.7], [0.96, 1.84, 10.71], [1.83, 4.57, 10.7], [3.7, 0.96, 10.71], [2.77, 2.77, 11.97], [0.0, 5.53, 11.85], [1.83, 0.94, 13.09], [3.71, 4.59, 13.09], [4.59, 1.83, 13.09], [0.94, 3.71, 13.09], [0.0, 5.53, 14.43], [2.77, 2.77, 14.15], [4.55, 3.67, 15.47], [0.99, 1.87, 15.47], [1.86, 4.55, 15.47], [3.67, 0.99, 15.47], [2.77, 2.76, 16.83], [5.53, 5.53, 16.44], [1.74, 0.88, 17.8], [3.79, 4.65, 17.8], [4.65, 1.74, 17.8], [0.88, 3.79, 17.8], [2.77, 2.76, 18.67], [0.0, 5.53, 30.72], [4.98, 1.66, 28.95], [0.0, 5.53, 27.14], [4.98, 1.66, 25.34], [0.0, 5.53, 23.55], [4.99, 1.64, 21.74], [0.0, 5.53, 19.79], [1.11, 2.21, 30.72], [0.56, 3.87, 28.95], [1.11, 2.21, 27.14], [0.56, 3.87, 25.34], [1.11, 2.21, 23.54], [0.55, 3.88, 21.74], [1.08, 2.21, 19.97], [3.32, 1.1, 30.72], [2.77, 2.76, 28.95], [3.32, 1.1, 27.14], [2.77, 2.76, 25.34], [3.32, 1.1, 23.54], [2.77, 2.76, 21.76], [3.33, 1.08, 19.96], [4.43, 3.32, 30.72], [3.88, 4.98, 28.95], [4.43, 3.32, 27.14], [3.88, 4.98, 25.34], [4.43, 3.32, 23.54], [3.89, 4.99, 21.74], [4.45, 3.32, 19.97], [2.22, 4.42, 30.72], [1.66, 0.55, 28.95], [2.22, 4.42, 27.14], [1.66, 0.55, 25.34], [2.22, 4.42, 23.54], [1.65, 0.54, 21.74], [2.21, 4.45, 19.97]], "relaxed_positions_A": [[2.77, 2.76, 7.68], [1.79, 0.94, 8.39], [3.74, 4.59, 8.39], [4.59, 1.79, 8.39], [0.94, 3.74, 8.39], [5.53, 5.53, 9.58], [2.77, 2.77, 9.46], [4.57, 3.7, 10.7], [0.96, 1.84, 10.71], [1.83, 4.57, 10.7], [3.7, 0.96, 10.71], [2.77, 2.77, 11.97], [0.0, 5.53, 11.85], [1.83, 0.94, 13.09], [3.71, 4.59, 13.09], [4.59, 1.83, 13.09], [0.94, 3.71, 13.09], [0.0, 5.53, 14.39], [2.77, 2.77, 14.17], [4.55, 3.68, 15.47], [0.98, 1.86, 15.47], [1.86, 4.55, 15.47], [3.68, 0.98, 15.47], [2.77, 2.77, 16.84], [5.53, 5.53, 16.46], [1.76, 0.87, 17.81], [3.77, 4.66, 17.81], [4.66, 1.76, 17.81], [0.87, 3.77, 17.81], [2.77, 2.77, 18.69], [-0.0, 5.53, 30.84], [4.98, 1.66, 29.08], [0.0, 5.53, 27.26], [4.98, 1.66, 25.46], [0.0, 5.53, 23.63], [4.98, 1.65, 21.79], [0.0, 5.53, 19.81], [1.1, 2.21, 30.84], [0.55, 3.87, 29.08], [1.11, 2.21, 27.26], [0.55, 3.87, 25.46], [1.1, 2.21, 23.63], [0.55, 3.88, 21.79], [1.08, 2.2, 19.99], [3.32, 1.11, 30.84], [2.77, 2.77, 29.08], [3.32, 1.1, 27.26], [2.77, 2.76, 25.46], [3.32, 1.1, 23.63], [2.77, 2.77, 21.83], [3.33, 1.08, 19.99], [4.43, 3.32, 30.84], [3.87, 4.98, 29.08], [4.43, 3.32, 27.26], [3.87, 4.98, 25.46], [4.43, 3.32, 23.63], [3.88, 4.98, 21.79], [4.45, 3.33, 19.99], [2.21, 4.43, 30.84], [1.66, 0.55, 29.08], [2.21, 4.42, 27.26], [1.66, 0.55, 25.46], [2.21, 4.43, 23.63], [1.65, 0.55, 21.79], [2.21, 4.45, 19.99]], "largest_force_eV_per_A": 0.014}, "run_times": ["structure search with the learned potential PET-MAD and D3 (65 atoms): 214 s on 16 vCPUs (AMD EPYC).", "r²SCAN+rVV10 relaxation of a slab in our DFT code, 7 runs (30 to 65 atoms): 50 to 233 s each on 16 vCPUs (AMD EPYC, Intel Xeon).", "r²SCAN+rVV10 single point of a slab in our DFT code, 7 runs (30 to 65 atoms): 16 to 247 s each on 16 vCPUs (AMD EPYC, Intel Xeon)."]}